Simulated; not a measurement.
{"formula": "Ag2W2O7", "space_group": "P-1", "property": "effective masses", "method": {"name": "r²SCAN without spin–orbit coupling or phonons, as the bare bands' conductivity masses, averaged over each edge's carriers at 300 K", "program": "The DFT code and BoltzTraP2 26.3.1", "known_error": "In our tests against HSE06 with spin–orbit coupling, r²SCAN's mean masses were 8% off for the electrons of 12 semiconductors and 13% off for the holes of nine, which were mostly too light."}, "notes": ["A carrier's mass is the harmonic mean over directions.", "The distance to the next band is the least at one k-point, among the states within 0.1 eV of the edge.", "Spin–orbit coupling on its heavy atoms can change the masses markedly.", "Coordinates of k are in the reciprocal axes of the conventional cell.", "The remaining notes are on the crystal's structure and ground state.", "r²SCAN puts Cu's and Ag's filled d levels too high, so such a compound's gap is typically 0.8 to 1.5 eV too narrow, and can close."], "values": {"electron_mass_mₑ": 1.1, "electron_masses_by_direction_mₑ": {"at 17° from c": 0.4, "at 17° from the normal to the bc plane": 4.1, "at 12° from the normal to the ac plane": 21}, "electron_density_of_states_mass_mₑ": 3.1, "effective_density_of_conduction_states_at_300_K_per_cm3": 1.4e+20, "conduction_bottom_at": "Γ", "distance_to_the_next_conduction_band_eV": 0.68, "hole_mass_mₑ": 2.7, "hole_masses_by_direction_mₑ": {"at 2° from [01−1]": 1.4, "at 11° from [111]": 3.7, "at 13° from the normal to the bc plane": 12}, "hole_density_of_states_mass_mₑ": 4.5, "effective_density_of_valence_states_at_300_K_per_cm3": 2.4e+20, "valence_top_at": "near k = (−0.4, 0.07, 0.11)", "distance_to_the_next_valence_band_eV": 0.15}, "structure": {"cell": {"a": 6.014, "b": 7.084, "c": 7.605, "alpha": 72.56, "beta": 85.53, "gamma": 76.52}, "sites": [["Ag", "2i", 0.2215, 0.2131, 0.2452], ["Ag", "2i", 0.2236, 0.835, 0.539], ["W", "2i", 0.2253, 0.7906, 0.046], ["W", "2i", 0.2322, 0.2465, 0.7239], ["O", "2i", 0.0733, 0.7865, 0.2953], ["O", "2i", 0.1075, 0.1426, 0.0018], ["O", "2i", 0.1655, 0.5053, 0.6983], ["O", "2i", 0.277, 0.5361, 0.0684], ["O", "2i", 0.2986, 0.9017, 0.8046], ["O", "2i", 0.3424, 0.2271, 0.5052], ["O", "2i", 0.482, 0.8159, 0.1535]], "relaxed_in": "r²SCAN", "starting_structure": "a calculated one from the Alexandria database"}, "ground_state": {"method": "r²SCAN", "program": "dft", "energy_above_hull_meV_per_atom": 0, "magnetic_order": "none"}, "run_times": {"this_property": ["r²SCAN single point with band energies, 5 runs (22 atoms, 36 k-points): from 13 s (bands at 101 k-points) to 25 s (bands at 269 k-points) on 16 vCPUs, summing to 93 s.", "r²SCAN single point with band energies (22 atoms, 36 k-points, bands at 1 k-point): 17 s on 4 vCPUs (AMD EPYC).", "BoltzTraP2, band interpolation and Boltzmann transport (22 atoms, 4 bands, 632 irreducible k-points): 8 s on 4 vCPUs (AMD EPYC).", "Together these used 26 vCPU-minutes."]}}